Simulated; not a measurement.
{"formula": "SrZnIn", "space_group": "Pnma", "property": "Bader charges", "method": {"name": "r²SCAN, with Bader's analysis of the density", "program": "our DFT code", "known_error": "In our tests on over 100 crystals, our DFT code's and VASP's mean charges of an element differed by 0.01 e in the median, and by about 0.3 e at most, in perchlorates, where our DFT code's match a calculation with all the electrons."}, "notes": ["A Bader charge is not an oxidation state: in a salt it's usually smaller, and in an alloy it also counts how the atoms share the space.", "Our own script averages the atoms' charges, and gives any maximum of the density on a bond between two like atoms of a non-metal or metalloid to those atoms.", "Electrons between the atoms, as in an electride, count as an atom's unless the density has a maximum there."], "structure": {"cell": {"a": 7.918, "b": 4.833, "c": 8.309}, "sites": [["Sr", "4c", 0.0059, 0.25, 0.2056], ["Zn", "4c", 0.306, 0.25, 0.9142], ["In", "4c", 0.1909, 0.25, 0.5852]], "relaxed_in": "r²SCAN", "starting_structure": "a calculated one from the Open Quantum Materials Database"}, "values": {"mean_charges_e": {"Sr": 1.33, "Zn": -0.58, "In": -0.75}, "mean_basin_volumes_Å3": {"Sr": 20.8, "Zn": 25.3, "In": 33.4}}, "ground_state": {"method": "r²SCAN", "program": "our DFT code", "energy_above_hull_meV_per_atom": 4, "magnetic_order": "none"}, "run_times": {"this_property": ["Our DFT code, r²SCAN single point with Bader charges (12 atoms, 300 k-points): 9 s on 16 vCPUs (AMD EPYC)."]}}